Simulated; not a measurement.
{"capacitor": "A film of wurtzite AlN (0001), 8 cation planes thick, at the polar bulk's lattice, between Ru(0001) electrodes, with 1/3 H added for each outermost cation at the top face", "model": "It's a periodic stack at 0 K, which starts as one domain with abrupt, coherent interfaces, though the search may move their outermost anions. One slab of the electrode joins the film's top to the next image's bottom, which shorts the capacitor. The cell's area is 25.0 Å², each plane has 3 of the film's cations, and the electrodes are strained onto it. Unless a change is named, the film starts stoichiometric, in whole bilayers. Polarisation is counted from the flat, layered form's, so it points to the metal-polar face.", "method": "Plane-wave PAW DFT in VASP 6.6.1 at 520 eV, with 6 irreducible k-points, Gaussian smearing of 0.15 eV and no spin. For each face the learned potential PET-MAD proposed structures, from a basin-hopping search of the registry and the outermost atoms' places, at one orientation of the electrode. Where it found several low ones, they were ranked by three DFT steps each, in a film of 6 cation planes whose middle was held as in the bulk. The whole stack's atoms and its third cell vector were then relaxed in r²SCAN+rVV10, with PET-MAD proposing the steps. Every other method is a single point on that structure. A barrier is the distance from the Fermi level to the film's band edge, extrapolated to its outermost cations along the straight line of the electrostatic potential at its middle's atoms, whose slope is the field. In a polar (001) fluorite that line is fitted with a tail from each face, which falls to 31% a plane, so its field is the one that the middle would have without the faces' distortions. r²SCAN+rVV10's edges are those of a crystal that repeats the film's middle, on a Γ-centred mesh and without spin–orbit coupling. Each other method's edges are those, moved by its difference from r²SCAN+rVV10 in the bulk. r²SCAN+rVV10, PBEsol, LDA and RPBE, whose gaps are too small, are each self-consistent in the whole stack, as is TASK, whose gap is wider. The values with HSE06's edges keep r²SCAN+rVV10's potential and Fermi level in the stack. The polarisation is the Berry phase of the crystal that repeats the middle, and the displacement field adds the electrons' response to the film's field, by PBEsol's optical permittivity. A layer's offset is null where it lacks a fifth or more of the bulk's anions. A contact is a pair within 1.2 times the sum of its covalent radii, and isn't a bond where anions lie between two metals.", "known_errors": "These ideal interfaces miss our marks against measured ones, which are rough, oxidised and full of defects. Our 52 barriers with HSE06's edges are a mean of 0.6 eV (28%) off, counting three that we couldn't calculate as wholly wrong, and their changes between electrodes 0.47 eV (94%), with 71% of signs right. In GaN the Fermi level always came out too near the valence band, by up to 1.2 eV. In our own tests, HSE06 in the whole stack differed from its edges alone by a mean of 0.15 eV, and by up to 0.7 (25%). An electrode twice as thick moved two stacks' barriers by up to 0.07 eV (3%), and Quantum ESPRESSO matched VASP's PBEsol barriers to a mean of 0.01 eV (under 1%). The barriers' changes on switching also miss our mark. Eight are a mean of 0.7 eV (130%) from measured ones, which is worse than guessing no change. SrRuO₃'s screening length on BaTiO₃ is 2.1 and 3.4 times two measured ones. An electrode twice as thick moved two stacks' changes by 0.05 eV (14 and 10%). The four built-in voltages that we checked against measurements were a mean of 1.3 V (about 190%) off, and two had the wrong sign. These energies have no measured values to be checked against. Faces of nearly the same energy can have very different barriers, and the search can miss a lower one. Between HfO₂, Hf₀.₅Zr₀.₅O₂ and ZrO₂ on one electrode, beyond the usual shift between those films, 30% of the barriers differed by over 0.25 eV (14% of their mean), and the worst by 2.5 eV, which can reverse the change on switching. So such a difference may come from the face that was found, and not from the film or electrode.", "numerical_checks": {"polarised_upwards": "The relaxation took 10 DFT points, and left a largest force of 0.022 eV/Å. A single point with spin ended with no moment over 0.05 µB. A finer k-mesh moves PBEsol's barriers by up to 0.021 eV (0.5% of its gap), and the voltage across the film from 0.138 to 0.109 V (by 21%).", "polarised_downwards": "The relaxation took 9 DFT points, and left a largest force of 0.027 eV/Å. A single point with spin ended with no moment over 0.05 µB. A finer k-mesh moves PBEsol's barriers by up to 0.033 eV (0.8% of its gap), and the voltage across the film from -0.152 to -0.093 V (by 39%)."}, "doubts": ["Some of these results are doubtful; see the notes after them."], "the_film's_bulk": {"lattice": "stress-free", "atoms_in_its_cell": 4, "that_cell's_r²SCAN+rVV10_edges_A": [3.101, 3.101, 4.968], "angles_deg": [90.0, 90.0, 120.0], "gaps_eV": {"r²SCAN+rVV10": 4.93, "PBEsol": 4.22, "LDA": 4.32, "RPBE": 4.34, "TASK": 6.01, "HSE06": 5.67}, "the_polar_phase's_r²SCAN+rVV10_polarisation_across_the_film_uC_per_cm2": 135.2, "its_PBEsol_optical_permittivity": 4.7}, "the_electrodes": {"crystal": "hcp Ru", "face": "Ru(0001)", "r²SCAN+rVV10_bulk_a_b_c_A": [2.699, 2.699, 4.255], "principal_strains_to_fit_the_film_percent": [-0.5, -0.5], "atomic_planes": 6, "atoms_in_its_first_plane": {"Ru": 4}}, "on_switching": {"about": "Each polarity has its own lowest interfaces, so these include any change in their bonding or registry, which a real electrode may not follow. The effective screening length is ε₀ times the barrier's change over the displacement field's, and is negative where that bonding outweighs the imperfect screening.", "the_bottom_electrode": {"electron_barrier_with_the_polarisation_pointing_away_less_towards_it_eV": {"r²SCAN+rVV10": -0.21, "PBEsol": -0.24, "LDA": -0.22, "RPBE": -0.23, "TASK": -0.19, "the_methods_agree_in_sign": "yes", "PBEsol_on_a_finer_k-mesh": -0.19}, "r²SCAN+rVV10_effective_screening_length_A": -0.007}, "the_top_electrode": {"electron_barrier_with_the_polarisation_pointing_away_less_towards_it_eV": {"r²SCAN+rVV10": 0.0, "PBEsol": -0.05, "LDA": -0.04, "RPBE": -0.04, "TASK": 0.03, "the_methods_agree_in_sign": "too close to tell", "PBEsol_on_a_finer_k-mesh": -0.01}, "r²SCAN+rVV10_effective_screening_length_A": 0.0}, "built-in_voltage_as_the_top's_electron_barrier_less_the_bottom's_interpolated_to_no_displacement_field_V": {"r²SCAN+rVV10": 0.0, "PBEsol": -0.01, "LDA": -0.01, "RPBE": 0.0, "TASK": 0.02, "the_methods_agree_in_sign": "too close to tell"}, "mean_of_the_two_electron_barriers_upwards_less_downwards_eV": {"r²SCAN+rVV10": -0.1, "PBEsol": -0.09, "LDA": -0.09, "RPBE": -0.1, "TASK": -0.11, "the_methods_agree_in_sign": "yes"}, "energy_polarised_upwards_less_downwards_J_per_m2": {"r²SCAN+rVV10": -0.4, "PBEsol": -0.4, "LDA": -0.4, "RPBE": -0.4, "the_methods_agree_in_sign": "yes", "PBEsol_on_a_finer_k-mesh": -0.38}, "r²SCAN+rVV10_voltage_on_the_top_electrode_that_would_make_both_equally_stable_to_first_order_V": 0.15}, "what_the_change_does": {"about": "These are against the same capacitor with no change. The changed face was searched afresh, so they include any change in its reconstruction or registry, which can outweigh a small change's own effect. The H comes from H₂ at 0 K, with no zero-point energy or correction of the molecule's binding.", "without_the_change": "It stays polar, with 100% of the bulk's polarisation across its middle.", "polarised_upwards": {"outcome": "It stays polar, with 100% of the bulk's polarisation across its middle.", "shift_of_the_top's_electron_barrier_eV": {"r²SCAN+rVV10": -0.08, "PBEsol": -0.08, "LDA": -0.09, "RPBE": -0.09, "TASK": -0.08, "the_methods_agree_in_sign": "yes"}, "energy_of_the_change_eV_for_each_atom_added": {"r²SCAN+rVV10": -0.28, "PBEsol": -0.42, "LDA": -0.59, "RPBE": -0.01, "the_methods_agree_in_sign": "too close to tell", "PBEsol_on_a_finer_k-mesh": -0.41}}, "polarised_downwards": {"outcome": "It stays polar, with 100% of the bulk's polarisation across its middle.", "shift_of_the_top's_electron_barrier_eV": {"r²SCAN+rVV10": 0.06, "PBEsol": 0.05, "LDA": 0.04, "RPBE": 0.05, "TASK": 0.08, "the_methods_agree_in_sign": "too close to tell"}, "energy_of_the_change_eV_for_each_atom_added": {"r²SCAN+rVV10": 0.33, "PBEsol": 0.21, "LDA": 0.03, "RPBE": 0.61, "the_methods_agree_in_sign": "too close to tell", "PBEsol_on_a_finer_k-mesh": 0.19}}}, "polarised_upwards": {"outcome": "It stays polar, with 100% of the bulk's polarisation across its middle.", "between_the_outermost_cation_planes_A": 17.43, "barriers_at_the_bottom_and_top_eV": {"HSE06's edges on r²SCAN+rVV10's line-up": {"for_electrons": [3.09, 3.2], "for_holes": [2.58, 2.47]}, "r²SCAN+rVV10": {"for_electrons": [3.0, 3.11], "for_holes": [1.93, 1.82]}, "PBEsol": {"for_electrons": [2.48, 2.62], "for_holes": [1.74, 1.6]}, "LDA": {"for_electrons": [2.59, 2.7], "for_holes": [1.74, 1.62]}, "RPBE": {"for_electrons": [2.57, 2.7], "for_holes": [1.77, 1.64]}, "TASK": {"for_electrons": [3.84, 3.93], "for_holes": [2.17, 2.08]}, "PBEsol_on_a_finer_k-mesh": {"for_electrons": [2.5, 2.61], "for_holes": [1.72, 1.61]}}, "upward_field_in_the_film_MV_per_cm": {"r²SCAN+rVV10": 0.6, "PBEsol": 0.8, "LDA": 0.7, "RPBE": 0.8, "TASK": 0.5}, "r²SCAN+rVV10_in_the_middle": {"upward_polarisation_of_its_structure_at_no_field_uC_per_cm2": 135.4, "upward_displacement_field_uC_per_cm2": 135.7, "strain_across_the_film_percent": 0.0}, "r²SCAN+rVV10_cation_planes_from_the_bottom": {"height_A": [0.0, 2.49, 4.97, 7.45, 9.94, 12.42, 14.91, 17.43], "cations'_offset_above_their_layer's_anions_A": [0.57, 0.59, 0.59, 0.59, 0.59, 0.59, 0.59, 0.63], "that_offset_in_the_bulk_A": [0.59, 0.59, 0.59, 0.59, 0.59, 0.59, 0.59, 0.59], "states_at_the_Fermi_level_per_eV_and_cation": [0.0066, 0.00058, 5.9e-05, 1.7e-05, 3.8e-05, 0.00059, 0.0043, 0.015], "cations'_mean_Bader_charge_e": [2.39, 2.4, 2.4, 2.4, 2.4, 2.4, 2.4, 2.29]}, "r²SCAN+rVV10_interfaces": {"bottom": {"outermost_cations_to_the_electrode's_first_plane_A": 2.64, "that_plane's_buckling_A": 0.06, "outermost_non-metals'_heights_beyond_those_cations_A": {"N": [0.51, 0.56, 0.63]}, "contacts_from_the_film_to_the_electrode": [{"pair": "N–Ru", "per_nm2": 16.0, "shortest_and_mean_A": [2.16, 2.28]}, {"pair": "Al–Ru", "per_nm2": 20.0, "shortest_and_mean_A": [2.74, 2.95]}], "Bader_charge_of_the_electrode's_nearer_half_e_per_nm2": 2.9, "outermost_non-metals'_mean_Bader_charges_e": {"N": -2.08}, "search": "PET-MAD relaxed 192 structures, and DFT tried 2. In J/m² over the chosen one they had 0.00, 0.01 in r²SCAN+rVV10, roughly, and 0.00, 0.09 on PET-MAD."}, "top": {"outermost_cations_to_the_electrode's_first_plane_A": 2.53, "that_plane's_buckling_A": 0.03, "outermost_non-metals'_heights_beyond_those_cations_A": {"H": [1.57], "N": [-0.63, -0.63, -0.62]}, "contacts_from_the_film_to_the_electrode": [{"pair": "H–Ru", "per_nm2": 12.0, "shortest_and_mean_A": [1.84, 1.86]}, {"pair": "Al–Ru", "per_nm2": 24.0, "shortest_and_mean_A": [2.67, 2.88]}], "Bader_charge_of_the_electrode's_nearer_half_e_per_nm2": -4.34, "outermost_non-metals'_mean_Bader_charges_e": {"H": -0.32, "N": -2.38}, "search": "PET-MAD relaxed 192 structures, and DFT tried 4. In J/m² over the chosen one they had 0.00, 0.02, 0.05, 0.21 in r²SCAN+rVV10, roughly, and 0.00, 0.04, 0.08, 0.21 on PET-MAD."}}, "r²SCAN+rVV10_structure": {"formula": "N24Al24H1Ru24", "cell_A": [[0.0, 5.371, 0.0], [-4.651, 2.685, 0.0], [-2.084, -1.825, 33.157]], "atoms_x_y_z_A": "Ru -1.64 2.00 -6.82; Ru -3.96 6.03 -6.82; Ru -3.96 3.34 -6.82; Ru -1.64 4.68 -6.81; Ru -0.84 0.65 -4.69; Ru -0.88 3.34 -4.68; Ru -3.19 4.70 -4.68; Ru -3.19 1.99 -4.68; Ru -1.64 1.90 -2.67; Ru -1.62 4.75 -2.65; Ru -3.83 3.36 -2.62; Ru -4.08 6.05 -2.61; N -1.50 6.09 -0.63; N -3.06 3.40 -0.56; N -4.57 6.09 -0.51; Al -4.59 7.88 0.00; Al -1.49 2.51 0.00; Al -3.04 5.19 0.00; N -1.49 2.50 1.89; N -4.60 7.88 1.90; N -3.03 5.19 1.90; Al -4.59 6.09 2.48; Al -1.49 6.09 2.49; Al -3.04 3.40 2.49; N -4.59 6.09 4.37; N -3.04 3.40 4.38; N -1.49 6.09 4.39; Al -4.59 7.87 4.97; Al -1.49 2.51 4.97; Al -3.04 5.19 4.97; N -4.59 7.87 6.86; N -3.04 5.19 6.86; N -1.49 2.51 6.87; Al -1.49 6.08 7.45; Al -3.04 3.40 7.45; Al -4.59 6.08 7.46; N -1.49 6.08 9.35; N -3.04 3.40 9.35; N -4.59 6.08 9.35; Al -4.59 7.87 9.94; Al -1.49 2.50 9.94; Al -3.04 5.19 9.94; N -4.59 7.87 11.83; N -1.49 2.50 11.83; N -3.04 5.19 11.83; Al -1.49 6.08 12.42; Al -3.04 3.40 12.42; Al -4.59 6.08 12.42; N -1.49 6.08 14.32; N -3.04 3.39 14.32; N -4.59 6.08 14.32; Al -4.59 7.87 14.91; Al -1.48 2.50 14.91; Al -3.04 5.19 14.91; N -1.47 2.49 16.80; N -3.04 5.18 16.80; N -4.59 7.88 16.81; Al -3.02 3.38 17.42; Al -4.58 6.10 17.43; Al -1.52 6.08 17.44; H -4.48 4.22 19.00; Ru -2.95 6.89 19.94; Ru -2.91 4.18 19.96; Ru -0.67 5.52 19.96; Ru -0.63 2.89 19.97; Ru -3.74 5.56 22.05; Ru -3.71 2.86 22.06; Ru -1.41 1.50 22.06; Ru -1.40 4.20 22.07; Ru -2.95 6.88 24.17; Ru -2.95 4.21 24.17; Ru -0.62 5.54 24.17; Ru -0.63 2.85 24.17"}}, "polarised_downwards": {"outcome": "It stays polar, with 100% of the bulk's polarisation across its middle.", "between_the_outermost_cation_planes_A": 17.44, "barriers_at_the_bottom_and_top_eV": {"HSE06's edges on r²SCAN+rVV10's line-up": {"for_electrons": [3.3, 3.2], "for_holes": [2.37, 2.48]}, "r²SCAN+rVV10": {"for_electrons": [3.2, 3.1], "for_holes": [1.73, 1.83]}, "PBEsol": {"for_electrons": [2.72, 2.57], "for_holes": [1.51, 1.66]}, "LDA": {"for_electrons": [2.8, 2.67], "for_holes": [1.52, 1.66]}, "RPBE": {"for_electrons": [2.8, 2.66], "for_holes": [1.54, 1.68]}, "TASK": {"for_electrons": [4.03, 3.97], "for_holes": [1.98, 2.04]}, "PBEsol_on_a_finer_k-mesh": {"for_electrons": [2.69, 2.6], "for_holes": [1.53, 1.62]}}, "upward_field_in_the_film_MV_per_cm": {"r²SCAN+rVV10": -0.6, "PBEsol": -0.9, "LDA": -0.8, "RPBE": -0.8, "TASK": -0.4}, "r²SCAN+rVV10_in_the_middle": {"upward_polarisation_of_its_structure_at_no_field_uC_per_cm2": -135.5, "upward_displacement_field_uC_per_cm2": -135.7, "strain_across_the_film_percent": 0.0}, "r²SCAN+rVV10_cation_planes_from_the_bottom": {"height_A": [0.0, 2.53, 5.01, 7.5, 9.98, 12.47, 14.95, 17.44], "cations'_offset_above_their_layer's_anions_A": [-0.63, -0.59, -0.59, -0.59, -0.59, -0.59, -0.59, -0.56], "that_offset_in_the_bulk_A": [-0.59, -0.59, -0.59, -0.59, -0.59, -0.59, -0.59, -0.59], "states_at_the_Fermi_level_per_eV_and_cation": [0.012, 0.0036, 0.00036, 2.8e-05, 1.4e-05, 6.6e-05, 0.00059, 0.0074], "cations'_mean_Bader_charge_e": [2.28, 2.4, 2.4, 2.4, 2.4, 2.4, 2.4, 2.39]}, "r²SCAN+rVV10_interfaces": {"bottom": {"outermost_cations_to_the_electrode's_first_plane_A": 2.49, "that_plane's_buckling_A": 0.04, "outermost_non-metals'_heights_beyond_those_cations_A": {"N": [-0.63, -0.63, -0.62]}, "contacts_from_the_film_to_the_electrode": [{"pair": "Al–Ru", "per_nm2": 24.0, "shortest_and_mean_A": [2.63, 2.85]}], "Bader_charge_of_the_electrode's_nearer_half_e_per_nm2": -5.56, "outermost_non-metals'_mean_Bader_charges_e": {"N": -2.38}, "search": "Of 192 structures relaxed on PET-MAD, no other was distinct and low enough to try in DFT."}, "top": {"outermost_cations_to_the_electrode's_first_plane_A": 2.67, "that_plane's_buckling_A": 0.06, "outermost_non-metals'_heights_beyond_those_cations_A": {"H": [2.02], "N": [0.55, 0.56, 0.57]}, "contacts_from_the_film_to_the_electrode": [{"pair": "H–Ru", "per_nm2": 12.0, "shortest_and_mean_A": [1.74, 1.74]}, {"pair": "N–Ru", "per_nm2": 12.0, "shortest_and_mean_A": [2.21, 2.22]}, {"pair": "Al–Ru", "per_nm2": 12.0, "shortest_and_mean_A": [2.85, 2.86]}], "Bader_charge_of_the_electrode's_nearer_half_e_per_nm2": 3.52, "outermost_non-metals'_mean_Bader_charges_e": {"H": -0.18, "N": -2.07}, "search": "PET-MAD relaxed 192 structures, and DFT tried 3. In J/m² over the chosen one they had 0.06, 0.07, 0.00 in r²SCAN+rVV10, roughly, and -0.03, -0.01, 0.00 on PET-MAD."}}, "r²SCAN+rVV10_structure": {"formula": "N24Al24H1Ru24", "cell_A": [[0.0, 5.371, 0.0], [-4.651, 2.685, 0.0], [-0.001, -2.539, 33.173]], "atoms_x_y_z_A": "Ru -0.76 4.77 -6.70; Ru -0.78 2.08 -6.70; Ru -3.09 3.42 -6.70; Ru -3.09 6.10 -6.69; Ru -4.64 6.11 -4.59; Ru -4.63 3.44 -4.58; Ru -2.30 4.76 -4.58; Ru -2.33 2.08 -4.57; Ru -0.75 2.09 -2.51; Ru -0.77 4.77 -2.50; Ru -3.10 6.11 -2.49; Ru -3.09 3.42 -2.47; Al -3.15 1.83 0.00; Al -1.61 4.48 0.00; Al -0.03 1.79 0.00; N -3.14 5.39 0.62; N -0.05 5.38 0.63; N -1.59 2.70 0.63; Al -3.15 5.39 2.52; Al -0.05 5.38 2.53; Al -1.60 2.70 2.53; N -3.15 7.17 3.12; N -1.60 4.49 3.12; N -0.04 1.80 3.12; Al -3.15 7.17 5.01; Al -1.60 4.49 5.01; Al -0.05 1.80 5.01; N -0.05 5.38 5.60; N -3.15 5.38 5.60; N -1.60 2.70 5.60; Al -0.05 5.38 7.50; Al -3.15 5.38 7.50; Al -1.60 2.69 7.50; N -3.15 7.17 8.09; N -1.60 4.48 8.09; N -0.05 1.80 8.09; Al -3.15 7.17 9.98; Al -1.60 4.48 9.98; Al -0.05 1.80 9.98; N -0.05 5.38 10.57; N -3.15 5.38 10.57; N -1.60 2.69 10.57; Al -0.04 5.37 12.47; Al -3.15 5.38 12.47; Al -1.59 2.69 12.47; N -3.14 7.17 13.06; N -1.60 4.48 13.06; N -0.04 1.79 13.06; Al -3.14 7.17 14.95; Al -1.60 4.48 14.95; Al -0.04 1.79 14.95; N -0.04 5.37 15.54; N -3.15 5.38 15.54; N -1.59 2.69 15.54; Al -0.05 5.37 17.43; Al -3.14 5.38 17.44; Al -1.59 2.69 17.44; N -1.61 4.47 17.99; N -3.14 7.18 18.00; N -0.02 1.78 18.00; H -1.56 6.26 19.46; Ru -4.59 3.72 20.09; Ru -2.21 4.78 20.09; Ru -2.50 2.21 20.10; Ru -4.65 6.24 20.15; Ru -0.80 2.23 22.17; Ru -0.74 4.92 22.17; Ru -3.09 6.22 22.17; Ru -3.10 3.57 22.19; Ru -4.65 6.25 24.30; Ru -4.64 3.57 24.31; Ru -2.33 2.23 24.31; Ru -2.32 4.90 24.31"}}, "notes_on_the_results": {"doubts": ["With the film polarised downwards, a finer k-mesh moves PBEsol's barriers by up to 0.033 eV (0.8% of its gap), and the voltage across the film from -0.152 to -0.093 V (by 39%).", "In the capacitor that it's compared with, a finer k-mesh moves PBEsol's barriers by up to 0.036 eV (0.9% of its gap), and the voltage across the film from 0.184 to 0.132 V (by 28%)."]}, "run_times": ["r²SCAN+rVV10 relaxation of the film's bulk crystal in VASP (4 atoms): 126 s on 32 vCPUs (AMD EPYC).", "r²SCAN+rVV10, PBEsol, LDA, RPBE, TASK band edges of the film's bulk crystal in VASP (4 atoms): 22 s on 32 vCPUs (AMD EPYC).", "HSE06 band edges of the film's bulk crystal in VASP (4 atoms): 49 s on 32 vCPUs (AMD EPYC).", "r²SCAN+rVV10 Berry phases and PBEsol optical permittivity of the film's bulk crystal in VASP (4 atoms): 206 s on 32 vCPUs (Intel Xeon).", "r²SCAN+rVV10 relaxation of an electrode's bulk crystal in VASP (2 atoms): 217 s on 16 vCPUs (AMD EPYC).", "r²SCAN+rVV10 relaxation and single points of a molecule in VASP (2 atoms): 117 s on 16 vCPUs (AMD EPYC).", "search for an interface's structure with the learned potential PET-MAD, 4 runs (48 to 49 atoms): 213 to 269 s each on 32 vCPUs (AMD EPYC, Intel Xeon).", "first relaxation of a capacitor with the learned potential PET-MAD, 12 runs (60 to 73 atoms): 11 to 20 s each on 8 vCPUs (AMD EPYC, Intel Xeon).", "r²SCAN+rVV10 relaxation of a capacitor in VASP, with steps from PET-MAD, 12 runs (60 to 73 atoms): 479 to 2,028 s each on 32 vCPUs (AMD EPYC, Intel Xeon).", "r²SCAN+rVV10 single point of a capacitor in VASP, with Bader charges by critic2, 3 runs (72 to 73 atoms): 307 to 375 s each on 32 vCPUs (AMD EPYC, Intel Xeon).", "PBEsol, LDA, RPBE single points of a capacitor in VASP, 3 runs (72 to 73 atoms): 338 to 422 s each on 32 vCPUs (AMD EPYC, Intel Xeon).", "PBEsol single point of a capacitor in VASP, 3 runs (72 to 73 atoms): 273 to 343 s each on 32 vCPUs (AMD EPYC, Intel Xeon).", "r²SCAN+rVV10 single point of a capacitor with spin in VASP, 3 runs (72 to 73 atoms): 627 to 650 s each on 32 vCPUs (AMD EPYC, Intel Xeon).", "TASK single point of a capacitor in VASP, 3 runs (72 to 73 atoms): 246 to 356 s each on 32 vCPUs (AMD EPYC, Intel Xeon).", "r²SCAN+rVV10 band edges and Berry phase of a crystal that repeats the film's middle in VASP, 3 runs (4 atoms): 47 to 59 s each on 32 vCPUs (AMD EPYC)."]}